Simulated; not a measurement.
{"formula": "C15H13ClO5", "space_group": "P-1", "property": "effective masses", "method": {"name": "r²SCAN+rVV10 without spin–orbit coupling or phonons, as the bare bands' conductivity masses, averaged over each edge's carriers at 300 K", "program": "The DFT code and BoltzTraP2 26.3.1"}, "notes": ["A carrier's mass is the harmonic mean over directions.", "The distance to the next band is the least at one k-point, among the states within 0.1 eV of the edge.", "A density-of-states mass gives the effective density of states at 300 K, and can lie under the conductivity mass where a band isn't parabolic.", "Values are capped at 50 mₑ. A heavier mass is only rough, and the interpolation's noise can make it far too light.", "Coordinates of k are in the reciprocal axes of the conventional cell.", "The remaining notes are on the crystal's structure and ground state.", "In a crystal of molecules, the gap in r²SCAN+rVV10 was typically 35 to 45% narrower than by G₀W₀ in our tests."], "values": {"electron_mass_mₑ": 10, "electron_masses_by_direction_mₑ": {"at 12° from [10−1]": 4.2, "at 14° from [110]": 22, "at 24° from [1−11]": "over 50"}, "electron_density_of_states_mass_mₑ": 9.8, "effective_density_of_conduction_states_at_300_K_per_cm3": 7.7e+20, "conduction_bottom_at": "zone-boundary point k = (0, 0.5, −0.5)", "distance_to_the_next_conduction_band_eV": 0.01, "hole_mass_mₑ": 31, "hole_masses_by_direction_mₑ": {"at 19° from [10−1]": 15, "at 8° from [110]": "over 50", "at 23° from [1−11]": "over 50"}, "hole_density_of_states_mass_mₑ": 11, "effective_density_of_valence_states_at_300_K_per_cm3": 8.7e+20, "valence_top_at": "zone-boundary point k = (0.5, 0, −0.5)", "distance_to_the_next_valence_band_eV": 0.29}, "structure": {"cell": {"a": 6.831, "b": 8.988, "c": 10.893, "alpha": 99.4, "beta": 93.83, "gamma": 94.55}, "sites": [["C", "2i", 0.156, 0.3571, 0.4052], ["C", "2i", 0.1711, 0.268, 0.1748], ["C", "2i", 0.1836, 0.2374, 0.2965], ["C", "2i", 0.2004, 0.1593, 0.074], ["C", "2i", 0.2038, 0.2906, 0.7514], ["C", "2i", 0.2264, 0.0927, 0.3141], ["C", "2i", 0.2436, 0.0138, 0.0917], ["C", "2i", 0.2572, 0.9828, 0.2139], ["C", "2i", 0.2708, 0.9009, 0.985], ["C", "2i", 0.291, 0.7474, 0.9648], ["C", "2i", 0.2989, 0.8294, 0.7835], ["C", "2i", 0.2986, 0.8632, 0.6571], ["C", "2i", 0.3097, 0.7009, 0.8356], ["C", "2i", 0.3314, 0.5445, 0.7733], ["C", "2i", 0.3285, 0.7677, 0.4475], ["H", "2i", 0.066, 0.3115, 0.4719], ["H", "2i", 0.0849, 0.451, 0.375], ["H", "2i", 0.0731, 0.2289, 0.7762], ["H", "2i", 0.1353, 0.3791, 0.1591], ["H", "2i", 0.1884, 0.1861, 0.9806], ["H", "2i", 0.2103, 0.2746, 0.6508], ["H", "2i", 0.2367, 0.066, 0.4079], ["H", "2i", 0.1864, 0.8026, 0.4166], ["H", "2i", 0.2985, 0.4027, 0.4543], ["H", "2i", 0.2948, 0.8728, 0.2305], ["H", "2i", 0.3364, 0.2531, 0.7932], ["H", "2i", 0.3587, 0.6611, 0.3928], ["H", "2i", 0.4445, 0.8563, 0.4413], ["O", "2i", 0.188, 0.4482, 0.8008], ["O", "2i", 0.2739, 0.9487, 0.873], ["O", "2i", 0.2761, 0.9876, 0.6311], ["O", "2i", 0.3251, 0.7411, 0.5741], ["O", "2i", 0.4621, 0.5077, 0.7087], ["Cl", "2i", 0.2953, 0.6297, 0.0731]], "relaxed_in": "r²SCAN+rVV10", "starting_structure": "a measured one from the Crystallography Open Database"}, "ground_state": {"method": "r²SCAN+rVV10", "program": "dft", "energy_above_hull_meV_per_atom": 255, "magnetic_order": "none"}, "notes_on_the_results": {"notes": ["Electrons, whose edge lies at the zone-boundary point k = (0, 0.5, −0.5): 4.15 mₑ at 12° from [10−1], 22.1 at 14° from [110] and 170 at 24° from [1−11], with a harmonic mean of 10.3. Their density-of-states mass, with all bands and valleys, is 9.80 mₑ. At the edge's own wavevector, the next band lies 0.14 eV higher. Among the states within 0.1 eV of the edge, that vertical distance falls to about 0.01 eV.", "Holes, whose edge lies at the zone-boundary point k = (0.5, 0, −0.5): 14.7 mₑ at 19° from [10−1], 55 at 8° from [110] and 88 at 23° from [1−11], with a harmonic mean of 30.8. Their density-of-states mass, with all bands and valleys, is 10.6 mₑ. At the edge's own wavevector, the next band lies 0.38 eV lower. Among the states within 0.1 eV of the edge, that vertical distance falls to about 0.29 eV.", "The remaining notes are on the crystal's structure and ground state.", "Its volume ends 10% smaller than in the measured structure from which it began. The calculation leaves out thermal and zero-point expansion."], "on_the_method": {"known_error": "We have no test on crystals of molecules or on bands as narrow as its electrons' and holes', whose masses depend strongly on the functional, and whose real carriers often hop as small polarons."}}, "run_times": {"this_property": ["r²SCAN+rVV10 single point with band energies, 5 runs (68 atoms, 18 k-points): from 17 s (bands at 46 k-points) to 2.0 min (bands at 320 k-points) on 16 vCPUs, summing to 6.0 min.", "BoltzTraP2, band interpolation and Boltzmann transport (68 atoms, 4 bands, 388 irreducible k-points): 4 s on 4 vCPUs (AMD EPYC).", "Together these used 97 vCPU-minutes."]}}